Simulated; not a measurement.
{"formula": "Zn2SnO4", "space_group": "Imma", "property": "point defect", "of": {"defect": "Dy on Zn's site", "site": ["Zn", "4e", 0, 0.25, 0.641]}, "method": {"name": "r²SCAN supercell at one k-point, searched from several starting structures in PBEsol, corrected for its size, and set against HSE06's band edges, with the 4f electrons of Dy held in the core, as many as Dy³⁺ has", "program": "VASP 6.6.1, with our DFT code for the band edges and the permittivity, and pydefect 0.10.1 for the correction", "known_error": "This sort of defect wasn't checked systematically, but donors' levels deeper than 0.1 eV were 0.4 eV from measured ones on average, and anion vacancies' 0.6 eV; any level at which the 4f shell of Dy gains or loses an electron is missing, and so is any charge that needs one; formation energies were 0.5 eV off for Schottky and Frenkel pairs, nearly all in halides, and a like calculation of neutral oxygen vacancies was 0.8 eV off."}, "notes": ["Charges from +1 to −1 were calculated, in a supercell of 84 atoms whose images lie 10.5 Å apart. There, at one mean-value k-point, away from Γ, VASP relaxed nine defect structures with PBEsol, and then, with r²SCAN, the best at each charge that the defect held. A relaxation stops, often at its first step in the second functional, once it is predicted to gain under 4 meV more in the first or 8 meV in the second, and that gain is counted. One that runs out of steps may have up to 50 meV left. The size correction (after Kumagai and Oba) uses a static permittivity of 10.7 to 11.2 by axis. Of two sites it is on the one that is lowest at a charge of +1, by 0.26 eV in PBEsol. Its other charges were started only there, and on another site its levels may differ.", "The remaining notes are on the crystal's structure and ground state.", "The gap of an oxide of Zn, Cd, In or tetravalent Sn in r²SCAN is often half the real one."], "caution": "Some of these results are doubtful; see the notes after them.", "structure": {"cell": {"a": 5.996, "b": 6.236, "c": 8.672}, "sites": [["Zn", "4c", 0.25, 0.25, 0.25], ["Zn", "4e", 0, 0.25, 0.641], ["Sn", "4a", 0, 0, 0], ["O", "8h", 0, 0.0168, 0.2348], ["O", "8i", 0.2332, 0.25, 0.0008]], "relaxed_in": "r²SCAN", "starting_structure": "a calculated one from the Materials Project"}, "values": {"host_band_gap_eV": 2.82, "stable_charges": [1, 0], "further_charges_may_be_stable": true, "transition_levels": [{"charges": "+1/0", "above_valence_band_eV": 2.79, "below_conduction_band_eV": 0.03, "kind": "shallow donor"}], "formation_energy_with_fermi_level_at_valence_band_top_eV": {"+1": -1.35, "0": 1.44}, "formation_energy_with_fermi_level_in_mid_gap_eV": 0.06, "growth_for_these_energies": {"favours_the_defect": "most", "chemical_potentials_from_elements_at_0_K_eV": {"Dy": -5.96, "Zn": -0.47}, "in_equilibrium_with": ["the phases into which the crystal would decompose, in its place", "elemental Sn", "solid ZnO from the Materials Project", "solid Dy₂Sn₂O₇ from the Materials Project"]}}, "ground_state": {"method": "r²SCAN", "program": "our DFT code", "energy_above_hull_meV_per_atom": 19, "magnetic_order": "none"}, "notes_on_the_results": {"notes": ["Aligned by the mean electrostatic potential, HSE06's valence-band top lies 0.95 eV below r²SCAN's, and its conduction-band bottom 0.29 eV above r²SCAN's, whose gap is 1.58 eV with the supercell's settings. These values leave out spin–orbit coupling, which hardly changes the ground state's gap. Unless it is said below, a deep level stays put while those edges move, so its depth changes by that edge's shift.", "The level (+1/0) is shallow: no deeper state of its electron was found by a search that began in PBEsol, and a hydrogen-like model with a calculated band mass of 0.25 free-electron masses binds it by roughly 0.029 eV.", "At a charge of +1, it has 4 O at 2.11 to 2.14 Å, where Zn had 4 O at 1.98 to 2.02 Å.", "These energies put the crystal 19 meV per atom above its competing phases of other formulas, which is within the functional's error, so it is taken as level with them, which narrows the chemical potentials' range or fixes them.", "The 4f electrons of Dy are held in the core, so any band edge, level or trapping that they would bring is left out. At a charge of −1 the extra electrons spread widely from each of the search's usual starting structures that settled in PBEsol, whose conduction band lies too low. So four distorted starting structures were relaxed again at a k-point where that band lies 0.92 eV higher. None gave a settled structure with those electrons localised in the gap. A DX centre isn't ruled out.", "O₂ is taken as no richer than at 1000 K and 1 bar, and all else is at 0 K. With the Fermi level less than 1.35 eV above the valence-band top its energy is below zero, so it would form until it had pushed the Fermi level back.", "Only the nearest neighbours are listed, so longer bonds may be left out. HSE06 often makes so wide a gap too narrow, by a few tenths of an eV or, in the widest, by over 2 eV, so levels may lie further from one edge or both than is given, and one just inside the true gap may be missed. The edges' error also passes into the formation energies of charged states, and of those with a shallow or localised carrier.", "The remaining notes are on the crystal's structure and ground state.", "Learned potentials relaxed some other structures of this formula and put them higher, and DFT didn't calculate them, so one may still be lower."]}, "run_times": {"this_property": ["Our DFT code, r²SCAN single point (14 atoms, 4×4×4 k-mesh): 7 s on 4 vCPUs (AMD EPYC).", "Our DFT code, HSE06 single point (14 atoms, 4×4×4 k-mesh): 36 s on 16 vCPUs (AMD EPYC).", "Our DFT code, r²SCAN single point with band energies (14 atoms, 5×5×5 k-mesh, bands at 4 k-points): 9 s on 4 vCPUs (AMD EPYC).", "Our DFT code, r²SCAN DFPT Γ-point phonons, permittivity and Born charges with their ground state (14 atoms, 5×5×5 k-mesh, further k-points of its own for the field's response): 59 s on 16 vCPUs (AMD EPYC).", "pydefect, finite-size charge corrections, 9 runs: 2 to 3 s each on 4 vCPUs (AMD EPYC), summing to 19 s.", "Its runs, timed or not, include those on the perfect crystal, and any on an element, but not those behind its hull of competing phases."]}}